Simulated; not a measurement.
{"formula": "Sr2AgIn3Sn4", "space_group": "P-4m2", "property": "Bader charges", "method": {"name": "r²SCAN, with Bader's analysis of the density", "program": "our DFT code", "known_error": "In our tests on over 100 crystals, our DFT code's and VASP's mean charges of an element differed by 0.01 e in the median, and by about 0.3 e at most, in perchlorates, where our DFT code's match a calculation with all the electrons."}, "notes": ["Sites are numbered by element in the order of the structure's list, and are given only where an element's atoms differ by 0.05 e or more.", "A Bader charge is not an oxidation state: in a salt it's usually smaller, and in an alloy it also counts how the atoms share the space.", "Our own script averages the atoms' charges, and gives any maximum of the density on a bond between two like atoms of a non-metal or metalloid to those atoms.", "Electrons between the atoms, as in an electride, count as an atom's unless the density has a maximum there.", "The values leave out spin–orbit coupling.", "The remaining notes are on the crystal's structure and ground state.", "r²SCAN puts grey tin, the reference for Sn, about 0.1 eV per atom too far below white tin, the metal (against the real difference in Mehl et al., arXiv:2010.07168). So a metal's formation energy can be about 0.1 eV too high for each Sn atom, as our fit to measured intermetallics also finds, with a wide scatter. That changes its energy above the hull only where elemental Sn is a competing phase."], "structure": {"cell": {"a": 5.095, "c": 11.361}, "sites": [["Sr", "2g", 0, 0.5, 0.2348], ["Ag", "1a", 0, 0, 0], ["In", "1b", 0.5, 0.5, 0], ["In", "2g", 0, 0.5, 0.6299], ["Sn", "1c", 0.5, 0.5, 0.5], ["Sn", "1d", 0, 0, 0.5], ["Sn", "2g", 0, 0.5, 0.8754]], "relaxed_in": "r²SCAN", "starting_structure": "a calculated one from the Alexandria database"}, "values": {"mean_charges_e": {"Sr": 1.45, "Ag": -0.47, "In": -0.14, "Sn": -0.5}, "charges_of_unlike_sites_e": {"Sn1": -0.43, "Sn2": -0.44, "Sn3": -0.57}, "mean_basin_volumes_Å3": {"Sr": 23.2, "Ag": 26.8, "In": 28.6, "Sn": 33.9}}, "ground_state": {"method": "r²SCAN", "program": "our DFT code", "energy_above_hull_meV_per_atom": 99, "magnetic_order": "none"}, "run_times": {"this_property": ["Our DFT code, r²SCAN single point with Bader charges (10 atoms, 294 k-points): 69 s on 4 vCPUs (Intel Xeon)."]}}